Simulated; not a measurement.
{"material": "Ni(001) on HfSiO₄(101) (zircon structure)", "family": "metal films on oxides and halides", "design": {"metal": "Ni(001)", "substrate": "HfSiO4(101)"}, "interface": "Ni(001) on HfSiO₄(101) (zircon structure)", "metal_structure": "fcc", "model": "A clean film on a clean face, at 0 K. It is strained to a common cell with at least six of its atoms to a layer, and never to a smaller one or a multiple of that, even where the two lattices match, so it usually meets the face at many different sites. The work of adhesion is the work to part them, or twice the metal's surface energy if that is less. The contact angle follows from it by the Young–Dupré equation.", "method": "r²SCAN+rVV10 with PAW at 450 eV, in the DFT code. The learned potential PET-MAD searched for the face's reconstruction and the film's placing, and DFT relaxed the lowest that it found, with the ceramic's lower half held and the film's outer layers rigid. There is no dipole correction. Each material's crystal and surface energy, and an insulator's band edges, were calculated once beforehand, and aren't among this design's timed runs.", "check_against_measurements": {"summary": "The work of adhesion was compared with published wetting, mostly read at second hand (Harding 1970, Ogino 1973, Li 1992, Gladkikh 2015, and others). Nearly all is of liquid drops, whose works were divided by 0.78, the median ratio of the liquids' measured tensions to the calculated surface energies. On 46 pairs, changes were 0.73 J/m² off, against 0.84 for predicting none, but changes of substrate alone were no better than predicting none, and Fe, Co and Ni on silica came out about 1 J/m² too low. So the least change is supported only for a change of metal. A single contact angle, fitted to all pairs, does better, at 0.60. Pairs that reacted in the laboratory were left out, though some are allowed here, such as Ti on MgO. The angle was not scored, and the height and the barrier are unchecked. Three pairs that were found later, on Y₂O₃ and BaTiO₃, were missed by 0.4 to 0.6 J/m², and leave those figures nearly as they are. Only 16 of the listed crystals were compared, so the rest are unchecked, as are films of Sb, Bi and compounds.", "properties": {"work of adhesion": {"bar": "missed, with an error in a change of 0.73 J/m² where at most 0.45 was allowed, and 73% of signs right where 80% were needed", "least_change_taken_as_resolved": "0.8 J/m²"}}, "failed": {"a work of adhesion's change between two substrates": "an error in a change of 0.68 J/m², against a bar of 0.45 and 0.60 for predicting no change"}}, "warnings": ["The pair was screened for reactions by a potential with no spin, which can miss this metal's."], "work_of_adhesion_J_per_m2": 1.57, "work_to_part_J_per_m2": 1.57, "work_to_part_before_sides_relax_J_per_m2": 2.21, "work_to_part_by_PET_MAD_J_per_m2": 1.09, "given_back_as_sides_relax_J_per_m2": {"film": 0.34, "ceramic": 0.29}, "contact_angle_degrees": 117, "metal_surface_energy_J_per_m2": 2.91, "ceramic_surface_energy_mean_of_both_faces_J_per_m2": 2.01, "first_layer_above_highest_ceramic_atom_angstrom": 1.99, "first_layer_to_nearest_ceramic_atom": {"Ni–Hf": {"least_angstrom": 2.45, "mean_angstrom": 2.93, "film_atoms": 15, "film_atoms_near_the_least": 5, "near_means_within_angstrom": 0.35}, "Ni–O": {"least_angstrom": 2.02, "mean_angstrom": 2.47, "film_atoms": 15, "film_atoms_near_the_least": 8, "near_means_within_angstrom": 0.35}, "Ni–Si": {"least_angstrom": 2.88, "mean_angstrom": 3.54, "film_atoms": 15, "film_atoms_near_the_least": 5, "near_means_within_angstrom": 0.35}}, "in_the_top_angstrom_of_a_cell_of_the_bare_face": "4 O, 1 Hf and 1 Si", "area_angstrom2": 87.4, "film_principal_strains": [0.0154, -0.0451], "angle_as_laid_between_film_shortest_in_plane_bond_and_face_shortest_repeat_degrees": 8.6, "k_mesh": [5, 2, 1], "electron_barrier_with_HSE06_edges_eV": 3.52, "ceramic_HSE06_gap_on_its_mesh_eV": 7.3, "barrier_range_over_the_middle_atoms_eV": 1.0, "barrier_definition": "The bulk's HSE06 conduction edge, lined up on the electrostatic potential at the slab's middle atoms, less the slab's r²SCAN+rVV10 Fermi level. The range is the span of those atoms' line-ups. That span is between single sites of a thin, relaxed slab, and isn't the mean's error. In 173 test designs the innermost atoms alone moved the mean by at most about 0.25 eV.", "bulk_HSE06_and_r2SCAN_edges_seconds_on_16_CPUs": 36, "structure_relaxed_by_PET_MAD": {"cell_angstrom": [[5.518, 0.0, 0.0], [0.684, 15.834, 0.0], [0.0, 0.0, 25.582]], "elements": ["Hf", "Hf", "Hf", "O", "O", "O", "O", "O", "O", "O", "O", "O", "O", "O", "O", "Si", "Si", "Si", "Si", "Si", "Si", "O", "O", "O", "O", "O", "O", "O", "O", "O", "O", "O", "O", "Hf", "Hf", "Hf", "Hf", "Hf", "Hf", "O", "O", "O", "O", "O", "O", "O", "O", "O", "O", "O", "O", "Si", "Si", "Si", "Si", "Si", "Si", "O", "O", "O", "O", "O", "O", "O", "O", "O", "O", "O", "O", "Hf", "Hf", "Hf", "Ni", "Ni", "Ni", "Ni", "Ni", "Ni", "Ni", "Ni", "Ni", "Ni", "Ni", "Ni", "Ni", "Ni", "Ni", "Ni", "Ni", "Ni", "Ni", "Ni", "Ni", "Ni", "Ni", "Ni", "Ni", "Ni", "Ni", "Ni", "Ni", "Ni", "Ni", "Ni", "Ni", "Ni", "Ni", "Ni", "Ni", "Ni", "Ni", "Ni", "Ni", "Ni", "Ni", "Ni", "Ni", "Ni", "Ni", "Ni", "Ni", "Ni", "Ni", "Ni", "Ni", "Ni", "Ni", "Ni", "Ni", "Ni", "Ni", "Ni"], "positions_angstrom": [[0.787, 1.461, 5.626], [4.694, 6.739, 5.626], [3.083, 12.017, 5.626], [1.772, 3.197, 5.501], [5.679, 8.475, 5.501], [4.068, 13.753, 5.501], [3.321, 5.29, 5.5], [1.71, 10.568, 5.5], [4.933, 0.012, 5.5], [4.683, 2.662, 5.895], [3.071, 7.94, 5.895], [1.46, 13.218, 5.895], [2.343, 0.309, 6.289], [0.731, 5.587, 6.289], [4.638, 10.865, 6.289], [2.073, 4.594, 6.246], [0.462, 9.872, 6.246], [4.368, 15.15, 6.246], [4.738, 2.62, 7.476], [3.127, 7.898, 7.476], [1.516, 13.176, 7.476], [0.556, 1.631, 7.64], [4.463, 6.909, 7.64], [2.851, 12.187, 7.64], [2.191, 4.507, 7.919], [0.579, 9.785, 7.919], [4.486, 15.063, 7.919], [3.47, 2.039, 8.279], [1.858, 7.317, 8.279], [5.765, 12.595, 8.279], [4.924, 4.003, 8.279], [3.313, 9.281, 8.279], [1.701, 14.559, 8.279], [2.064, 0.515, 8.593], [0.452, 5.793, 8.593], [4.359, 11.071, 8.593], [3.155, 3.796, 9.642], [1.541, 9.064, 9.636], [5.458, 14.348, 9.636], [0.308, 0.294, 9.993], [4.239, 5.562, 10.092], [2.611, 10.834, 10.042], [1.766, 2.252, 10.009], [5.675, 7.531, 10.018], [4.087, 12.795, 10.088], [1.441, 5.08, 10.338], [5.324, 10.352, 10.331], [3.718, 15.597, 10.329], [4.666, 2.688, 10.632], [3.057, 7.931, 10.667], [1.472, 13.22, 10.678], [0.453, 1.702, 10.776], [4.398, 6.987, 10.852], [2.774, 12.226, 10.852], [1.578, 4.949, 11.968], [5.431, 10.231, 11.964], [3.881, 15.538, 11.96], [2.847, 3.937, 11.937], [1.197, 9.226, 11.919], [5.255, 14.643, 11.938], [0.494, 1.624, 12.379], [4.522, 7.046, 12.468], [2.808, 12.135, 12.469], [0.263, 4.425, 12.764], [4.108, 9.683, 12.726], [2.753, 14.772, 12.831], [3.259, 1.14, 12.708], [1.931, 6.305, 12.777], [5.742, 11.574, 12.816], [4.402, 2.872, 12.744], [2.732, 8.177, 12.741], [1.156, 13.428, 12.762], [7.053, 13.748, 15.144], [4.893, 12.847, 14.93], [8.332, 11.79, 14.574], [6.06, 15.885, 14.907], [9.127, 14.76, 14.688], [7.378, 18.988, 14.928], [5.173, 18.062, 15.136], [8.647, 17.08, 14.562], [6.186, 20.95, 14.651], [9.519, 20.076, 14.955], [7.566, 24.433, 14.941], [5.45, 23.169, 14.58], [8.409, 22.174, 14.722], [6.743, 26.66, 14.706], [10.02, 25.455, 14.695], [8.755, 13.246, 16.623], [6.474, 12.168, 16.661], [4.253, 11.159, 16.536], [7.759, 15.415, 16.593], [5.41, 14.35, 16.635], [8.949, 18.534, 16.645], [6.784, 17.468, 16.62], [4.41, 16.399, 16.576], [7.934, 20.683, 16.588], [5.734, 19.658, 16.66], [9.241, 23.834, 16.474], [6.9, 22.76, 16.529], [4.69, 21.744, 16.496], [8.272, 25.993, 16.504], [5.933, 24.902, 16.553], [7.109, 13.803, 18.349], [4.856, 12.747, 18.349], [8.122, 11.692, 18.349], [6.097, 15.914, 18.349], [9.362, 14.858, 18.349], [7.337, 19.081, 18.349], [5.084, 18.025, 18.349], [8.35, 16.97, 18.349], [6.325, 21.192, 18.349], [9.59, 20.136, 18.349], [7.565, 24.358, 18.349], [5.312, 23.303, 18.349], [8.578, 22.247, 18.349], [6.553, 26.47, 18.349], [9.818, 25.414, 18.349], [8.742, 13.275, 20.082], [6.489, 12.219, 20.082], [4.236, 11.164, 20.082], [7.73, 15.386, 20.082], [5.477, 14.33, 20.082], [8.97, 18.553, 20.082], [6.717, 17.497, 20.082], [4.464, 16.442, 20.082], [7.958, 20.664, 20.082], [5.705, 19.608, 20.082], [9.198, 23.831, 20.082], [6.945, 22.775, 20.082], [4.692, 21.72, 20.082], [8.186, 25.942, 20.082], [5.933, 24.886, 20.082]]}, "structure_relaxed_by_DFT": {"cell_angstrom": [[5.518, 0.0, 0.0], [0.684, 15.834, 0.0], [0.0, 0.0, 25.582]], "elements": ["Hf", "Hf", "Hf", "O", "O", "O", "O", "O", "O", "O", "O", "O", "O", "O", "O", "Si", "Si", "Si", "Si", "Si", "Si", "O", "O", "O", "O", "O", "O", "O", "O", "O", "O", "O", "O", "Hf", "Hf", "Hf", "Hf", "Hf", "Hf", "O", "O", "O", "O", "O", "O", "O", "O", "O", "O", "O", "O", "Si", "Si", "Si", "Si", "Si", "Si", "O", "O", "O", "O", "O", "O", "O", "O", "O", "O", "O", "O", "Hf", "Hf", "Hf", "Ni", "Ni", "Ni", "Ni", "Ni", "Ni", "Ni", "Ni", "Ni", "Ni", "Ni", "Ni", "Ni", "Ni", "Ni", "Ni", "Ni", "Ni", "Ni", "Ni", "Ni", "Ni", "Ni", "Ni", "Ni", "Ni", "Ni", "Ni", "Ni", "Ni", "Ni", "Ni", "Ni", "Ni", "Ni", "Ni", "Ni", "Ni", "Ni", "Ni", "Ni", "Ni", "Ni", "Ni", "Ni", "Ni", "Ni", "Ni", "Ni", "Ni", "Ni", "Ni", "Ni", "Ni", "Ni", "Ni", "Ni", "Ni", "Ni", "Ni"], "positions_angstrom": [[0.787, 1.461, 5.626], [4.694, 6.739, 5.626], [3.083, 12.017, 5.626], [1.772, 3.197, 5.501], [5.679, 8.475, 5.501], [4.068, 13.753, 5.501], [3.321, 5.29, 5.5], [1.71, 10.568, 5.5], [4.933, 0.012, 5.5], [4.683, 2.662, 5.895], [3.071, 7.94, 5.895], [1.46, 13.218, 5.895], [2.343, 0.309, 6.289], [0.731, 5.587, 6.289], [4.638, 10.865, 6.289], [2.073, 4.594, 6.246], [0.462, 9.872, 6.246], [4.368, 15.15, 6.246], [4.738, 2.62, 7.476], [3.127, 7.898, 7.476], [1.516, 13.176, 7.476], [0.556, 1.631, 7.64], [4.463, 6.909, 7.64], [2.851, 12.187, 7.64], [2.191, 4.507, 7.919], [0.579, 9.785, 7.919], [4.486, 15.063, 7.919], [3.47, 2.039, 8.279], [1.858, 7.317, 8.279], [5.765, 12.595, 8.279], [4.924, 4.003, 8.279], [3.313, 9.281, 8.279], [1.701, 14.559, 8.279], [2.064, 0.515, 8.593], [0.452, 5.793, 8.593], [4.359, 11.071, 8.593], [3.168, 3.79, 9.653], [1.541, 9.065, 9.642], [5.465, 14.34, 9.638], [0.309, 0.298, 9.972], [4.235, 5.572, 10.077], [2.603, 10.839, 10.025], [1.78, 2.244, 10.013], [5.671, 7.534, 10.009], [4.079, 12.795, 10.078], [1.427, 5.062, 10.341], [5.31, 10.367, 10.32], [3.719, 15.586, 10.29], [4.693, 2.701, 10.621], [3.051, 7.937, 10.646], [1.465, 13.218, 10.661], [0.459, 1.696, 10.772], [4.391, 6.996, 10.846], [2.763, 12.227, 10.842], [1.611, 4.936, 11.971], [5.412, 10.248, 11.958], [3.883, 15.535, 11.916], [2.904, 3.952, 11.912], [1.188, 9.247, 11.89], [5.261, 14.645, 11.898], [0.482, 1.584, 12.373], [4.513, 7.051, 12.461], [2.785, 12.125, 12.457], [0.361, 4.338, 12.827], [4.094, 9.677, 12.706], [2.753, 14.769, 12.77], [3.254, 1.154, 12.617], [1.94, 6.308, 12.748], [5.723, 11.593, 12.813], [4.419, 2.85, 12.762], [2.701, 8.189, 12.73], [1.157, 13.443, 12.762], [7.039, 13.775, 15.163], [4.907, 12.804, 14.93], [8.273, 11.824, 14.557], [6.002, 15.866, 14.886], [9.13, 14.713, 14.663], [7.387, 18.968, 14.861], [5.161, 18.047, 15.167], [8.703, 17.063, 14.495], [6.225, 21.025, 14.711], [9.565, 20.067, 14.996], [7.616, 24.397, 14.991], [5.433, 23.215, 14.558], [8.498, 22.197, 14.743], [6.725, 26.563, 14.74], [9.907, 25.458, 14.731], [8.749, 13.238, 16.621], [6.49, 12.165, 16.651], [4.26, 11.157, 16.556], [7.762, 15.418, 16.589], [5.396, 14.331, 16.626], [8.937, 18.529, 16.639], [6.794, 17.469, 16.609], [4.411, 16.396, 16.605], [7.944, 20.671, 16.589], [5.756, 19.642, 16.658], [9.262, 23.823, 16.521], [6.906, 22.742, 16.532], [4.7, 21.73, 16.53], [8.273, 25.983, 16.548], [5.937, 24.892, 16.543], [7.118, 13.794, 18.373], [4.865, 12.739, 18.373], [8.13, 11.683, 18.373], [6.105, 15.906, 18.373], [9.371, 14.85, 18.373], [7.346, 19.072, 18.373], [5.093, 18.017, 18.373], [8.358, 16.961, 18.373], [6.333, 21.184, 18.373], [9.599, 20.128, 18.373], [7.574, 24.35, 18.373], [5.321, 23.295, 18.373], [8.586, 22.239, 18.373], [6.561, 26.461, 18.373], [9.827, 25.406, 18.373], [8.751, 13.267, 20.106], [6.498, 12.211, 20.106], [4.245, 11.156, 20.106], [7.738, 15.378, 20.106], [5.485, 14.322, 20.106], [8.979, 18.545, 20.106], [6.726, 17.489, 20.106], [4.473, 16.434, 20.106], [7.966, 20.656, 20.106], [5.713, 19.6, 20.106], [9.207, 23.822, 20.106], [6.954, 22.767, 20.106], [4.701, 21.711, 20.106], [8.194, 25.934, 20.106], [5.941, 24.878, 20.106]]}, "run_times": ["search of a film's placings with PET-MAD (132 atoms): 97 s on 16 vCPUs (Intel Xeon).", "r²SCAN+rVV10 relaxation of a slab (132 atoms): 1,077 s on 60 vCPUs (Intel Xeon).", "r²SCAN+rVV10 relaxation of a slab, 4 runs (60 to 72 atoms): 85 to 2,799 s each on 16 vCPUs (AMD EPYC, Intel Xeon).", "r²SCAN+rVV10 levels of a slab (132 atoms): 218 s on 60 vCPUs (AMD EPYC)."]}